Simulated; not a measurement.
{"material": "amorphous SiO₂/largely crystalline HfO₂ with an oxide layer of 75% Mg and 25% Pr", "family": "dipole layers between amorphous silica and largely crystalline hafnia", "design": {"dopant": "Mg", "codopant": "Pr", "share": 25}, "added_cations_1e14_per_cm2": {"Mg": 5.44, "Pr": 1.81}, "method": "Learned potentials made this structure. NEP89 quenched the two films, and PET-MAD relaxed them, and then, with every mass set to 25 u, melted the middle of the stack at 5000 K, held it at 3200 K for 4.5 ps, cooled it to 1400 K in 9 ps and then to 100 K, and relaxed it. r²SCAN in our DFT code at 500 eV (PAW, Γ point, dipole correction) then relaxed it for up to 12 steps, towards 0.12 eV/Å. Atoms tagged 0 stayed where the potentials put them, and those tagged 2 moved as one body. The undoped stacks' and crystalline oxides' values were calculated beforehand in our DFT code, with the same PAW files. A threshold shift is the vacuum step of a blank, which is the same stack with a layer of HfO₂, less this stack's. The learned potential is poor for open 4f shells, so it melted La in place of Pr, and only the DFT relaxation tells the two apart. There Pr is trivalent, with its 4f electrons held in the core, so their levels are left out of the gap.", "check_against_measurements": "This method missed its check: for six elements, differences between mean shifts were 0.32 V off, where 0.25 was allowed and predicting no change gives 0.44. That supports a large change's direction, and not its size. The other quantities are unchecked. No measured shift was compared for Pr.", "limits": "There is no silicon channel, gate metal or fixed charge, and the layer was put at the interface by hand. The potentials have no explicit long-range electrostatics. PET-MAD's energies favour large dipoles more than r²SCAN's do, so it probably exaggerates differences between layers. The slab's free faces can set its gap. The melt's height is fixed by an assumed volume for each oxide, which the added thickness mostly repeats.", "note": "This is one small glass. Its step scatters from glass to glass by 0.6 to 1.2 V, depending on the layer, so only the mean of many is a prediction. A state's shares are as our DFT code divides it among the atoms, and another division would give other shares.", "caution": "Some of these results are doubtful; see the notes after them.", "zero_of_the_shifts": "The blank only adds HfO₂ to HfO₂, which should shift nothing, yet its vacuum step lies 0.26 ± 0.05 V from that of the stack with no layer, for an unknown cause. So the zero of these shifts is unsure by about that much, and those from the blank were mostly more negative than the measured ones.", "threshold_shift_of_all_cells_V": {"mean": -0.412, "standard_error": 0.072, "cells": 128, "mean_from_the_stack_with_no_layer": -0.147}, "r2SCAN": {"vacuum_step_hafnia_less_silica_eV": -2.012, "slab_gap_eV": 3.029, "highest_filled_state_shares": {"O": 0.95, "Si": 0.02, "Hf": 0.01, "Mg": 0.02, "Pr": 0.0}, "lowest_empty_state_shares": {"O": 0.39, "Si": 0.0, "Hf": 0.61, "Mg": 0.0, "Pr": 0.0}, "threshold_shift_V": 0.468, "largest_force_left_eV_per_angstrom": 0.109, "dopants": {"Mg": {"effective_coordination_number": 3.85, "oxygen_bond_angstrom": 1.974, "share_of_its_oxygens_on_Si": 0.8, "share_of_its_oxygens_on_Hf": 0.45}, "Pr": {"effective_coordination_number": 5.74, "oxygen_bond_angstrom": 2.436, "share_of_its_oxygens_on_Si": 0.58, "share_of_its_oxygens_on_Hf": 0.58}}, "Si_O_Si_bridges": 40, "oxygens_on_one_Si": 18, "O_O_bonds": 0}, "structure_from_the_learned_potentials": {"cell_angstrom": [10.5, 10.5, 28.0], "elements": "O Si Si Si O O O Si O O O O O O O Si O O Si Si O O Si O O Si O O Si O Si O Si O Si O O O Si O O O O O Si Si O O O Si O O O O Si O O Si O O O O O Si O Si O Si Si Si O O O O O Hf O Hf O O Hf Hf Hf Hf Hf O O O Hf O O O O Hf O Hf O O O O O O O O O O O O O Hf O Hf Hf O Hf Hf O O O O Hf Hf O O O Hf O O Hf O Hf Hf Hf O O O Hf O O O O Hf O O O Mg O O O O Mg Mg O Pr Mg O O O Pr Mg Mg", "tags": "11101010011010101100010010001110100001111110111101101010100001010011101011112111111121212122222122121222122212212221111121112221112222112212212111111111111111111", "positions_angstrom": [[8.082, 9.269, 12.297], [5.845, 9.002, 10.227], [2.88, 8.804, 10.918], [6.634, 8.382, 7.341], [5.533, 1.301, 14.126], [3.826, 2.789, 8.656], [6.135, 10.389, 11.107], [9.465, 2.589, 8.109], [0.504, 2.255, 7.645], [8.747, 6.334, 12.919], [1.722, 8.173, 9.951], [0.215, 10.23, 7.603], [6.143, 7.681, 11.044], [9.564, 5.928, 5.922], [4.197, 8.99, 9.984], [0.152, 10.073, 5.967], [0.916, 1.882, 12.106], [7.145, 5.027, 11.284], [8.408, 1.641, 5.672], [4.251, 2.934, 7.117], [5.741, 6.997, 7.343], [0.122, 9.099, 12.836], [5.97, 5.375, 7.264], [7.142, 5.053, 6.2], [4.277, 6.895, 14.361], [5.689, 0.572, 5.934], [8.088, 7.968, 6.798], [10.138, 7.206, 8.232], [0.067, 1.918, 10.648], [0.722, 3.446, 10.214], [6.097, 4.468, 10.239], [8.391, 1.663, 7.307], [4.272, 2.963, 10.192], [6.766, 9.087, 8.783], [2.854, 0.858, 5.98], [1.548, 0.157, 5.308], [4.211, 0.313, 5.264], [1.036, 0.891, 9.801], [0.215, 7.544, 9.734], [9.43, 6.316, 15.982], [5.962, 2.77, 10.247], [9.449, 0.706, 11.46], [4.474, 4.583, 10.52], [4.683, 4.481, 6.817], [2.121, 4.827, 16.304], [3.498, 8.248, 13.815], [6.579, 2.948, 15.526], [9.148, 2.196, 9.669], [3.076, 2.492, 6.055], [6.284, 2.834, 13.82], [0.188, 6.113, 10.513], [6.43, 4.784, 8.7], [9.723, 8.671, 10.357], [9.149, 4.119, 7.713], [8.257, 4.867, 12.488], [2.651, 0.53, 7.59], [1.488, 4.814, 12.473], [9.586, 7.378, 6.699], [9.504, 0.503, 5.274], [8.792, 3.213, 5.274], [6.974, 1.133, 5.084], [3.423, 2.117, 11.21], [6.045, 9.573, 6.428], [2.444, 1.226, 12.171], [5.433, 1.809, 6.971], [8.686, 4.574, 6.219], [7.29, 1.942, 12.688], [9.557, 9.528, 11.739], [0.457, 4.684, 11.245], [1.196, 0.878, 8.224], [9.514, 4.069, 11.856], [10.424, 8.464, 5.801], [9.189, 5.371, 18.486], [5.115, 6.046, 19.312], [7.223, 0.838, 17.557], [0.152, 4.075, 18.859], [10.399, 1.138, 21.101], [3.504, 0.806, 18.665], [4.461, 9.555, 13.93], [6.942, 3.807, 18.064], [8.72, 10.288, 16.303], [9.593, 7.401, 17.679], [2.123, 8.343, 16.896], [7.022, 9.604, 18.786], [6.899, 4.917, 22.49], [6.576, 6.204, 16.85], [5.151, 8.869, 22.854], [5.146, 10.256, 19.068], [5.151, 7.501, 21.384], [5.079, 3.742, 13.288], [3.395, 3.666, 20.904], [6.899, 6.385, 21.095], [10.403, 3.666, 20.907], [10.399, 4.915, 22.493], [3.397, 1.137, 21.099], [5.942, 2.294, 17.283], [5.146, 3.62, 22.854], [1.652, 8.866, 22.856], [7.107, 8.868, 16.919], [10.398, 6.385, 21.099], [1.681, 2.067, 19.253], [1.651, 3.619, 22.866], [1.648, 0.808, 22.916], [8.649, 0.812, 22.915], [8.158, 0.265, 14.509], [8.646, 6.064, 22.913], [6.906, 3.664, 20.907], [5.15, 0.81, 22.908], [1.817, 6.427, 16.21], [5.15, 2.251, 21.383], [6.907, 8.914, 20.901], [0.058, 0.78, 18.61], [1.649, 7.5, 21.381], [1.648, 6.062, 22.914], [8.65, 7.502, 21.382], [6.493, 10.233, 13.312], [4.136, 1.273, 16.836], [2.436, 4.294, 14.837], [0.797, 4.068, 16.944], [1.923, 10.193, 18.004], [10.399, 10.162, 22.487], [3.685, 4.654, 19.11], [2.222, 8.613, 14.797], [4.09, 8.276, 16.916], [3.401, 6.386, 21.099], [6.902, 10.166, 22.486], [10.401, 8.915, 20.9], [9.088, 9.864, 18.564], [6.993, 5.655, 18.692], [8.027, 7.554, 19.099], [1.648, 2.253, 21.39], [8.651, 2.255, 21.388], [3.398, 10.162, 22.486], [8.654, 3.62, 22.865], [4.678, 2.597, 19.096], [1.79, 5.086, 19.352], [3.398, 4.914, 22.491], [6.903, 1.136, 21.096], [9.405, 2.382, 19.09], [5.151, 6.062, 22.916], [8.653, 8.869, 22.857], [5.707, 7.661, 15.864], [3.398, 8.914, 20.899], [0.888, 7.638, 18.391], [10.003, 2.924, 14.464], [7.393, 1.43, 10.773], [3.057, 7.86, 12.272], [10.078, 1.134, 16.772], [3.466, 4.504, 17.183], [2.63, 1.536, 13.725], [3.707, 5.026, 13.53], [3.881, 0.762, 14.91], [6.683, 8.336, 14.24], [0.138, 7.273, 14.205], [1.282, 3.163, 13.78], [2.538, 10.226, 11.629], [10.14, 8.803, 16.2], [7.567, 4.169, 13.753], [8.802, 4.049, 15.914], [7.281, 7.506, 12.522], [9.143, 1.609, 13.381]]}, "structure_after_r2SCAN": {"cell_angstrom": [10.5, 10.5, 28.0], "elements": "O Si Si Si O O O Si O O O O O O O Si O O Si Si O O Si O O Si O O Si O Si O Si O Si O O O Si O O O O O Si Si O O O Si O O O O Si O O Si O O O O O Si O Si O Si Si Si O O O O O Hf O Hf O O Hf Hf Hf Hf Hf O O O Hf O O O O Hf O Hf O O O O O O O O O O O O O Hf O Hf Hf O Hf Hf O O O O Hf Hf O O O Hf O O Hf O Hf Hf Hf O O O Hf O O O O Hf O O O Mg O O O O Mg Mg O Pr Mg O O O Pr Mg Mg", "tags": "11101010011010101100010010001110100001111110111101101010100001010011101011112111111121212122222122121222122212212221111121112221112222112212212111111111111111111", "positions_angstrom": [[8.211, 9.195, 12.153], [5.907, 8.96, 10.218], [2.974, 8.664, 10.823], [6.634, 8.382, 7.341], [5.701, 1.145, 14.004], [3.826, 2.789, 8.656], [6.215, 10.34, 11.086], [9.465, 2.589, 8.109], [0.504, 2.255, 7.645], [8.953, 6.224, 12.805], [1.854, 8.02, 9.83], [0.215, 10.23, 7.603], [6.22, 7.638, 11.034], [9.564, 5.928, 5.922], [4.284, 8.928, 9.918], [0.152, 10.073, 5.967], [1.085, 1.828, 12.07], [7.265, 4.951, 11.243], [8.408, 1.641, 5.672], [4.251, 2.934, 7.117], [5.741, 6.997, 7.343], [0.213, 8.976, 12.867], [5.97, 5.375, 7.264], [7.142, 5.053, 6.2], [4.59, 6.679, 14.14], [5.689, 0.572, 5.934], [8.088, 7.968, 6.798], [10.138, 7.206, 8.232], [0.178, 1.892, 10.647], [0.883, 3.404, 10.21], [6.169, 4.397, 10.235], [8.391, 1.663, 7.307], [4.355, 2.864, 10.175], [6.766, 9.087, 8.783], [2.854, 0.858, 5.98], [1.548, 0.157, 5.308], [4.211, 0.313, 5.264], [1.114, 0.855, 9.792], [0.317, 7.473, 9.683], [9.792, 6.02, 15.768], [6.053, 2.699, 10.173], [9.624, 0.636, 11.443], [4.549, 4.475, 10.592], [4.683, 4.481, 6.817], [2.49, 4.525, 16.117], [3.778, 8.025, 13.642], [6.847, 2.693, 15.408], [9.236, 2.182, 9.68], [3.076, 2.492, 6.055], [6.484, 2.663, 13.732], [0.264, 6.044, 10.461], [6.43, 4.784, 8.7], [9.912, 8.64, 10.334], [9.149, 4.119, 7.713], [8.398, 4.762, 12.433], [2.651, 0.53, 7.59], [1.492, 4.858, 12.511], [9.586, 7.378, 6.699], [9.504, 0.503, 5.274], [8.792, 3.213, 5.274], [6.974, 1.133, 5.084], [3.571, 1.936, 11.176], [6.045, 9.573, 6.428], [2.556, 1.051, 12.111], [5.433, 1.809, 6.971], [8.686, 4.574, 6.219], [7.505, 1.835, 12.629], [9.726, 9.46, 11.721], [0.548, 4.635, 11.218], [1.196, 0.878, 8.224], [9.626, 3.937, 11.781], [10.424, 8.464, 5.801], [9.588, 4.976, 18.27], [5.521, 5.68, 19.15], [7.619, 0.471, 17.375], [0.552, 3.676, 18.66], [10.822, 0.722, 20.911], [3.884, 0.436, 18.492], [4.674, 9.372, 13.712], [7.358, 3.438, 17.896], [9.077, 9.931, 16.113], [9.993, 7.036, 17.487], [2.468, 8.005, 16.713], [7.424, 9.243, 18.619], [7.322, 4.501, 22.299], [6.97, 5.833, 16.687], [5.573, 8.453, 22.664], [5.56, 9.936, 18.918], [5.573, 7.085, 21.193], [5.322, 3.576, 13.142], [3.817, 3.25, 20.713], [7.321, 5.969, 20.905], [10.825, 3.25, 20.716], [10.821, 4.499, 22.302], [3.819, 0.721, 20.908], [6.323, 1.921, 17.144], [5.569, 3.204, 22.664], [2.074, 8.45, 22.665], [7.483, 8.482, 16.778], [10.82, 5.969, 20.909], [2.097, 1.677, 19.072], [2.074, 3.203, 22.676], [2.071, 0.392, 22.726], [9.071, 0.396, 22.725], [8.353, 0.074, 14.443], [9.068, 5.648, 22.723], [7.328, 3.248, 20.716], [5.572, 0.394, 22.718], [2.149, 6.111, 15.989], [5.572, 1.835, 21.192], [7.329, 8.498, 20.71], [0.459, 0.378, 18.406], [2.071, 7.084, 21.19], [2.07, 5.646, 22.723], [9.072, 7.086, 21.191], [6.658, 10.073, 13.222], [4.503, 0.923, 16.682], [2.798, 4.001, 14.646], [1.2, 3.725, 16.768], [2.31, 9.817, 17.841], [10.822, 9.746, 22.296], [4.078, 4.288, 18.934], [2.519, 8.337, 14.652], [4.45, 7.933, 16.746], [3.823, 5.97, 20.909], [7.324, 9.75, 22.295], [10.824, 8.499, 20.709], [9.47, 9.504, 18.405], [7.398, 5.291, 18.535], [8.454, 7.152, 18.932], [2.071, 1.837, 21.2], [9.074, 1.839, 21.198], [3.821, 9.746, 22.295], [9.077, 3.204, 22.674], [5.069, 2.246, 18.9], [2.185, 4.676, 19.212], [3.82, 4.498, 22.3], [7.325, 0.72, 20.905], [9.818, 1.983, 18.911], [5.573, 5.646, 22.726], [9.075, 8.453, 22.666], [6.057, 7.31, 15.721], [3.821, 8.498, 20.708], [1.286, 7.251, 18.221], [10.197, 2.733, 14.403], [7.505, 1.35, 10.722], [3.2, 7.676, 12.137], [10.483, 0.723, 16.58], [3.839, 4.244, 17.007], [2.757, 1.28, 13.671], [3.975, 4.858, 13.346], [4.078, 0.533, 14.778], [6.913, 8.164, 14.148], [0.495, 6.961, 13.987], [1.462, 2.969, 13.744], [2.557, 10.059, 11.542], [10.534, 8.454, 16.048], [7.74, 4.087, 13.718], [8.978, 3.872, 15.83], [7.494, 7.401, 12.39], [9.314, 1.444, 13.354]]}, "notes_on_the_results": {"known_limit": "Where our DFT code holds a lanthanide's 4f shell in the core, it uses pslibrary's PAW files with an added f projector. That projector was set by agreement with VASP, so a repeat in VASP isn't wholly independent. "}, "run_times": ["melt and quench of 2 cells with the learned potential PET-MAD, 64 runs (161 atoms): 2,188 to 4,863 s each on 4 vCPUs (AMD EPYC, Intel Xeon).", "r²SCAN relaxation in our DFT code, 128 runs (161 atoms): 121 to 919 s each on 16 vCPUs (AMD EPYC, Intel Xeon).", "HSE06 single point in our DFT code, 4 runs (161 atoms): 596 to 662 s each on 16 vCPUs (AMD EPYC)."]}